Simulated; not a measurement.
{"formula": "TbTiGe", "space_group": "I4/mmm", "property": "magnetic ground state among collinear orders", "method": {"name": "r²SCAN", "program": "our DFT code", "known_error": "On metals with no moment on V to Ni or in an f shell in our tests, it told rightly whether a magnet has a net moment or is an antiferromagnet in 4 of 7, gave moments to 7 of 18 that have no magnetic order, and made weak magnets' moments several times too large. Its competing phases and elements may have used any of our builds. Put on one zero, their energies agreed within 0.13 meV per atom in nine of ten, but about one magnetic run in fifty ended in another state."}, "notes": ["The moments are spins alone, and a site's is that within a sphere whose radius is about 0.4 of its atom's shortest bond.", "The polarisation is averaged over about 0.1 eV.", "Tb is calculated as trivalent, with its 4f electrons held in the core, so their moment and levels are left out. Its PAW file is pslibrary's, regenerated with an added f projector that was set by agreement with VASP.", "r²SCAN can give a metal moments that are too large, or that the real one lacks, and can choose the wrong order."], "caution": "Some of these results are doubtful; see the notes after them.", "structure": {"cell": {"a": 4.062, "c": 15.448}, "sites": [["Tb", "4e", 0, 0, 0.1744], ["Ti", "4c", 0, 0.5, 0], ["Ge", "4e", 0, 0, 0.3779]], "relaxed_in": "r²SCAN", "starting_structure": "a calculated one from the Materials Project"}, "values": {"magnetic_order_without_4f_moments": "ferromagnetic", "kind_of_order_is_decided_in_this_method": true, "net_moment_without_4f_moments_μB_per_formula_unit": 1.89, "magnetisation_without_4f_moments_T": 0.35, "site_moments_without_4f_moments_μB": {"Tb": 0.22, "Ti": 1.02, "Ge": -0.08}, "spin_polarisation_at_fermi_level_percent_without_4f_moments": 34, "list_of_orders": [{"order": "parallel spins", "energy_meV_per_magnetic_atom": 0}, {"order": "spins opposed in none of the Ti–Ti pairs at 2.87 Å and half at 7.72 Å", "energy_meV_per_magnetic_atom": 49}, {"order": "spins opposed in none of the Ti–Ti pairs at 2.87 Å and all at 7.72 Å", "energy_meV_per_magnetic_atom": 95}, {"order": "spins opposed in half of the Ti–Ti pairs at 2.87 Å and half at 7.72 Å", "energy_meV_per_magnetic_atom": 136}, {"order": "spins opposed in all of the Ti–Ti pairs at 2.87 Å and none at 7.72 Å (0.3 μB on Ti)", "energy_meV_per_magnetic_atom": 241}]}, "measured": ["The measured magnetic order of its Tb atoms is ferromagnetic, by neutron diffraction, on a powder (Tencé et al., Journal of Physics Condensed Matter, 2012). The calculation holds the 4f electrons of Tb in the core, and so leaves out their moments.", "A real order can be non-collinear, or repeat over a longer distance than any of the few arrangements that are calculated."], "ground_state": {"method": "r²SCAN", "program": "our DFT code", "energy_above_hull_meV_per_atom": 0}, "notes_on_the_results": {"notes": ["By their coarse meshes of k-points, the list's energies can be several meV off.", "This is the lowest state found from ten collinear starts. The list's distances and energies, per Ti, are from rougher runs with fewer k-points, on the structure relaxed from parallel spins. With the two compared states relaxed and with the full k-points, the best other state (spins opposed in none of the pairs at 2.87 Å and all at 7.72 Å) lies 44 meV per Ti higher. The list leaves out further states, from +145 up."]}}